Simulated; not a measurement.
{"formula": "Cd2P2O7", "space_group": "P-1", "property": "band gap under pressure", "method": {"name": "r²SCAN, from cells of slightly less and more volume with the shape and atoms relaxed, at 0 K", "program": "dft", "known_error": "In our tests of r²SCAN on nine mostly stiff crystals without moments, the gap's dE/d ln V was on average 1.0 eV from the measured one and its dE/dP 7 meV per GPa, though a soft crystal's error per GPa can be many times that."}, "notes": ["The remaining notes are on the crystal's structure and ground state.", "The gap in r²SCAN is typically 20 to 30% too narrow, by our tests."], "caution": "Some of these results are doubtful; see the notes after them.", "structure": {"cell": {"a": 6.623, "b": 6.655, "c": 6.799, "alpha": 84.23, "beta": 64.85, "gamma": 82.2}, "sites": [["Cd", "2i", 0.1182, 0.1616, 0.2511], ["Cd", "2i", 0.2746, 0.3606, 0.6613], ["P", "2i", 0.2369, 0.6598, 0.2451], ["P", "2i", 0.3616, 0.8649, 0.8096], ["O", "2i", 0.0712, 0.8355, 0.3643], ["O", "2i", 0.1008, 0.5059, 0.2157], ["O", "2i", 0.2108, 0.7432, 0.7653], ["O", "2i", 0.2578, 0.0797, 0.8855], ["O", "2i", 0.3925, 0.568, 0.3492], ["O", "2i", 0.4006, 0.1377, 0.3676], ["O", "2i", 0.4035, 0.7476, 0.0137]], "relaxed_in": "r²SCAN", "starting_structure": "a calculated one from the Materials Project"}, "values": {"gap_slope_with_pressure_meV_per_GPa": 55.0, "gap_slope_with_log_volume_eV": -3.29, "least_direct_gap_slope_with_log_volume_eV": null, "hydrostatic_bulk_modulus_GPa": 59.8}, "ground_state": {"method": "r²SCAN", "program": "dft", "energy_above_hull_meV_per_atom": 0, "band_gap_eV": 3.56, "magnetic_order": "none"}, "notes_on_the_results": {"notes": ["With 2% less and more volume (steps of 0.02 in ln V), and the shape and atoms relaxed, the pressure changes by +1.30 and −1.09 GPa, which is a bulk modulus of 59.8 GPa. Each 1% of volume changes a by 0.08%, b by 0.44% and c by 0.56%, and the angles too.", "The r²SCAN gap changes by +70 meV when squeezed and by −61 meV when stretched, so dE/d ln V is −3.29 eV and dE/dP is 55.0 meV per GPa.", "The least direct gap changes by +62 meV when squeezed and by −45 meV when stretched. Those make no single slope. The squeezed side alone gives a dE/d ln V of −3.08 eV and the stretched side −2.23, and neither counts as a result."]}, "run_times": {"this_property": ["r²SCAN relaxation in a fixed cell, 11 runs (22 atoms, 180 k-points): from 28 s (3 steps) to 61 s (6 steps) on 16 vCPUs (AMD EPYC), summing to 8.0 min.", "r²SCAN single point with band energies, 3 runs (22 atoms, bands at 69 k-points): from 9 s to 13 s (both of those: 36 k-points) on 16 vCPUs (AMD EPYC), summing to 33 s.", "Together these used 2.3 vCPU-hours."]}}